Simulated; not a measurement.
{"formula": "Ag2PdCl4", "space_group": "Cmce", "property": "band gap", "method": {"name": "HSE06, without phonons or spin–orbit coupling, but for the values that name the coupling", "program": "dft", "known_error": "We have no test on such crystals, and in our tests on nine compounds of Pd, Pt or Ir without moments, none an oxide, fluoride or chloride, HSE06 missed the measured gap by 0.3 eV on average, either way."}, "notes": ["HSE06's band edges were sought on its k-mesh, at points where the ground state's bands lie at or near their edges, and where its own levels pointed to a narrower gap. So a place that symmetry doesn't fix is usually taken from those bands, and is only rough.", "Coordinates of k are in the reciprocal axes of the conventional cell."], "structure": {"cell": {"a": 10.109, "b": 8.076, "c": 8.1}, "sites": [["Ag", "8e", 0.25, 0.2247, 0.25], ["Pd", "4a", 0, 0, 0], ["Cl", "8d", 0.2295, 0, 0], ["Cl", "8f", 0, 0.1957, 0.7907]], "relaxed_in": "r²SCAN", "starting_structure": "a measured one from the Crystallography Open Database"}, "values": {"band_gap_eV": 2.33, "gap_type": "indirect", "valence_top_at": "Γ", "conduction_bottom_at": "near k = (0, 0.53, 0.02)", "least_direct_gap_eV": 2.43, "least_direct_gap_at": "zone-boundary point k = (1, 0, 0)", "band_gap_with_spin_orbit_eV": 2.31}, "ground_state": {"method": "r²SCAN", "program": "dft", "energy_above_hull_meV_per_atom": 2, "band_gap_eV": 1.14, "magnetic_order": "none"}, "notes_on_the_results": {"notes": ["The gap with spin–orbit coupling is HSE06's, less the 0.02 eV that the coupling takes from the gap in r²SCAN on this structure."]}, "run_times": {"this_property": ["HSE06 single point with band energies (14 atoms, 64 k-points, bands at 2 k-points): 50 s on 16 vCPUs (AMD EPYC).", "r²SCAN+SOC single point with band energies (14 atoms, 32 k-points, with a search for the band edges over many further k-points): 22 s on 16 vCPUs (AMD EPYC).", "Together these used 19 vCPU-minutes.", "Of these, the runs added for a study of the band edges with spin–orbit coupling (methods run: r²SCAN+SOC) used 5.9 vCPU-minutes.", "A calculation may also rest on runs that weren't added for it."]}}